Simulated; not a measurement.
{"formula": "Tc", "space_group": "P6_3/mmc", "property": "relaxed structure and ground state", "method": {"name": "r²SCAN", "program": "dft", "in_general": "The crystal is relaxed with density functional theory in a plane-wave PAW code, using r²SCAN, a meta-GGA functional, with spin. DFT starts from a learned potential's guess (PET-MAD or PET-OMat) where that lies near the starting structure, and from the starting structure too where the guess goes far. A few collinear magnetic orders are tried wherever a moment survives, and the relaxation keeps the starting symmetry unless such an order lowers it. All this is at 0 K, for perfectly ordered crystals, without zero-point energy, spin–orbit coupling, a Hubbard U or long-range dispersion forces."}, "notes": ["Technetium has no stable isotope, so this crystal is radioactive."], "structure": {"cell": {"a": 2.736, "c": 4.38}, "sites": [["Tc", "2c", "1/3", "2/3", 0.25]], "relaxed_in": "r²SCAN", "starting_structure": "a measured one from the Crystallography Open Database", "before_relaxation": {"space_group": "P6_3/mmc", "cell": {"a": 2.74, "c": 4.398}, "sites": [["Tc", "2c", "1/3", "2/3", 0.25]]}}, "values": {"volume_Å3_per_atom": 14.2, "density_g_per_cm3": 11.45, "formation_energy_eV_per_atom": 0.0, "cohesive_energy_eV_per_atom": 6.26, "band_gap_eV": 0.0, "magnetic_order": "none"}, "measured": ["Measured at an unlisted temperature: a = 2.740 Å and c = 4.398 Å (Trzebiatowski and Rudzinski, Journal of the Less-Common Metals 6, 244, 1964; COD 1541062). The relaxed volume is 0.7% smaller."], "notes_on_the_results": {"notes": ["Relaxed Tc: space group P6_3/mmc, 2 atoms in the primitive cell, 14.20 Å³ per atom, 11.45 g/cm³", "Neighbours: Tc has 12 Tc (6 at 2.70 and 6 at 2.74 Å) [anticuboctahedron].", "Formation energy: 0.000 eV per atom, from hcp Tc (space group P6_3/mmc).", "Magnetism: no moments. No lower state came from starting with parallel spins.", "Band gap (r²SCAN): none, so it is a metal. The density of states at the Fermi level, averaged over about 0.1 eV, is 0.90 per eV per atom."]}, "run_times": {"this_calculation": ["r²SCAN single point, 3 runs (2 atoms): from 1 s (2,250 k-points, light settings) to 6 s (2,250 k-points, spin-polarised, light settings) on 4 vCPUs (AMD EPYC), summing to 9 s.", "r²SCAN relaxation, 2 runs (2 atoms): 13 s (3,888 k-points, 6 steps) and 16 s (8,640 k-points, 5 steps) on 4 vCPUs (AMD EPYC).", "r²SCAN single point with band energies (2 atoms, 1,764 k-points, bands at 502 k-points): 3 s on 4 vCPUs (AMD EPYC).", "Together these used 2.7 vCPU-minutes."]}}